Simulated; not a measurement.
{"formula": "Na2CeUTe4", "space_group": "P2/m", "property": "electric field gradients and quadrupole couplings", "method": {"name": "r²SCAN+rVV10", "program": "dft", "known_error": "In our tests on 74 crystals, none a known magnet or with a U, 83 quadrupole couplings lay typically 10% from the measured ones, but small ones can be far off, and in four salts with nearly degenerate d orbitals Fe's Mössbauer splittings were mostly 1.6 to 3 times too large."}, "notes": ["The gradients are for atoms at rest. Vzz is the tensor's principal value of largest size. A coupling is the size of eQVzz/h, for the isotope's tabulated quadrupole moment Q (Stone, IAEA, INDC(NDS)-0833, 2021). A site's number counts its element's sites in the structure's order.", "Spin–orbit coupling is left out, which can move the gradients at and beside Ce, U and Te. In our tests it moved some heavy elements' by next to nothing, and Bi's in Bi₂Se₃ by over half.", "The gradients are those of the magnetic state, whose order, uneven filling of the orbitals or slight distortion can give a site a gradient or an asymmetry that the structure's symmetry forbids. Where it makes a site's atoms differ, the largest is given. An NQR line leaves out the hyperfine field of that order, which would split it.", "The remaining notes are on the crystal's structure and ground state.", "r²SCAN leaves the 4f electron of trivalent Ce at the Fermi level, which can make an insulator a metal. A partly filled 4f shell has several states in r²SCAN, and a calculation can end in one that is up to 0.1 eV per atom above the lowest.", "A partly filled 5f shell has several states in r²SCAN, and a calculation can end in one that is up to 0.1 eV per atom above the lowest, with another gap and another ranking of the magnetic orders.", "The ground state's moments on uranium are the spins alone, without the orbital moments that spin–orbit coupling brings. The real moments on uranium, and their order, may be quite different, or they may vanish.", "Beside the open 4f shell of trivalent Ce, Eu or Yb, the gap in r²SCAN+rVV10 usually opens at the 4f levels, and was 4 to 8 times too narrow in our tests on five oxides.", "With spin–orbit coupling a gap in r²SCAN+rVV10 is usually too narrow, so it needn't be nearer the real one than the gap without.", "r²SCAN+rVV10 can choose the wrong magnetic order, or give one to a crystal that really has none."], "caution": "Some of these results are doubtful; see the notes after them.", "values": {"sites": {"Na1": {"Vzz_1e21_V_per_m2": -0.026, "asymmetry": 0.1, "isotope": "23Na", "quadrupole_coupling_size_MHz": 0.065, "highest_NQR_line_MHz": 0.032}, "Na2": {"Vzz_1e21_V_per_m2": -0.012, "asymmetry": 0.25, "Vzz_axis": "at 50° to its shortest bond (to Te)", "isotope": "23Na", "quadrupole_coupling_size_MHz": 0.031, "highest_NQR_line_MHz": 0.015}, "Ce": {"Vzz_1e21_V_per_m2": null}, "U": {"Vzz_1e21_V_per_m2": null}, "Te1": {"Vzz_1e21_V_per_m2": 0.45, "asymmetry": 0.73}, "Te2": {"Vzz_1e21_V_per_m2": -0.74, "asymmetry": 0.81}}}, "structure": {"cell": {"a": 7.877, "b": 4.554, "c": 7.864, "beta": 109.48}, "sites": [["Na", "1a", 0, 0, 0], ["Na", "1e", 0.5, 0.5, 0], ["Ce", "1f", 0, 0.5, 0.5], ["U", "1g", 0.5, 0, 0.5], ["Te", "2m", 0.25, 0, 0.744], ["Te", "2n", 0.2539, 0.5, 0.2571]], "relaxed_in": "r²SCAN+rVV10", "starting_structure": "a calculated one from the Alexandria database"}, "ground_state": {"method": "r²SCAN+rVV10", "program": "dft", "energy_above_hull_meV_per_atom": 0, "magnetic_order": "antiferromagnetic"}, "notes_on_the_results": {"notes": ["In 10²¹ V/m², Vzz comes out as +0.98 (asymmetry 0.53) at Ce and +2.36 (asymmetry 0.41) at U. That isn't given as a value, since the f shell may be partly filled, and this calculation can't be relied on for which of its orbitals are filled.", "Where the asymmetry is near 1, Vzz's sign and axis say little.", "The remaining notes are on the crystal's structure and ground state.", "The ground state's band edges weren't searched for again with spin–orbit coupling, so its gap with that may be too wide."]}, "run_times": {"this_property": ["r²SCAN+rVV10 single point with electric field gradients, with its SCF unconverged, 2 runs (32 atoms, 108 k-points, spin-polarised): 68 min to 2.3 h each on 16 vCPUs (Intel Xeon).", "r²SCAN+rVV10 single point with electric field gradients (32 atoms, 108 k-points, spin-polarised): 3.2 h on 32 vCPUs (Intel Xeon).", "Together these used 157 vCPU-hours."]}}